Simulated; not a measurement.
{"property": "core-level binding energies and their shifts (XPS)", "surface": "bare GaAs(110)", "species": "SiCl4 (silicon tetrachloride), after a reaction on the surface. It is split into Cl3Si (bonded to the surface's As) and Cl (bonded to the surface's Ga). Within the adsorbate 1 Si–Cl bond opened.", "structure_from": "r²SCAN+rVV10 in our DFT code relaxed it, after a search with a learned potential. That search was for the whole adsorbate and met this product on the way, so other products may lie lower, and the barrier to it wasn't calculated. In that functional it lies at -1.24 eV from the clean slab and the free adsorbate.", "series": ["Core levels of the products of the adsorption of the chlorosilanes on bare GaAs(110), changing the number of Cl", "Core levels of the products of the adsorption of the methylchlorosilanes on bare GaAs(110), changing the number of Cl", "Core levels of the products of the adsorption of the compounds SiX4 on bare GaAs(110), changing the ligands", "Core levels of the products of the adsorption of the compounds MCl4 on bare GaAs(110), changing the central atom M", "Core levels of the products of the adsorption of SiCl4 on the bare (110) faces of zinc-blende semiconductors, changing the compound"], "slab": "The slab was cut from the bulk crystal, with 5 atomic layers and a bare, relaxed back. The lowest 2 are held. Here its cell has 30 Ga, 30 As, Si and 4 Cl in all, on 1.35 nm², which makes 0.74 of the added species per nm².", "definition": "A binding energy is the energy that takes one electron out of that atom's core shell, with the other electrons relaxed and the nuclei held, as in the main line of an X-ray photoelectron spectrum (XPS). It counts from the clean face's vacuum level, with the substrate's own lines held where they are on the clean face, as spectra are aligned in practice. A measured spectrum counts from the sample's Fermi level, and so lies several eV lower, so it's the distances between the lines here, the substrate's included, that compare with one. A shift is this line less the other, so that a positive one is a higher binding energy. Its initial-state part is the change in the depth of the shell's Kohn–Sham level without a hole, and its final-state part is the rest, which is negative where the hole is better screened. Satellites, multiplets and vibrations are left out.", "method": "Plane-wave PAW DFT in VASP 6.6.1, in r²SCAN, HSE06 and PBEsol, all on that one structure, with a cutoff of 450 eV, real-space projectors, Gaussian smearing of 0.05 eV, a shifted 2×2 mesh, and the Coulomb kernel cut off across the vacuum. The PAW files are Ga_d, As_GW, Si_GW and Cl_GW. Each energy is the difference of two self-consistent total energies, with and without the hole (ΔSCF). The hole is spherical and has no spin, and the rest of the core is frozen. The runs have no spin. The electron leaves the slab. Our own classical correction turns the thin slab, with a hole in every cell, into a thick solid with one hole. It treats the hole as a charge in a layered dielectric (after Komsa and Pasquarello, Phys. Rev. Lett. 110, 095505, 2013), whose permittivity is the slab's own answer to a field in r²SCAN. With a hole the bands' fillings are held, with few or no empty bands, so VASP's warnings of too few bands and of their order are expected. The energy is minimised until a step gains under 3 meV, or for at most 16 steps (twice, if those still gain over 30), in PBEsol from the ground state's orbitals, and then in each other functional from the last one's. That aims at the state which grows out of the ground state, though where the hole pulls an empty level down, electrons can drift into it. HSE06 took one point of that mesh, plus r²SCAN's change from there to the whole mesh. Charges are Bader's, from critic2, and count the hole's own. They're only a rough guide to a shift, since a hole makes its atom's basin swell, and the border between two atoms of one element moves easily. So a species' gain of Bader electrons overstates what the hole draws from the slab, most of all where its atom is bonded to the surface. A bond here is a distance within about 0.4 Å of the sum of two covalent radii.", "scale": "The calculation gives only differences, so each functional is made to match one measured line of each element, which no shift depends on: Si 2p3/2 at 107.1 eV in SiH4 gas (our estimate from the 107.3 eV that Ozaki et al., 2016 give for Si 2p, which we take for the doublet's centre); Cl 2p3/2 at 207.39 eV in HCl gas (as given by Beach, 1985); Ga 2p3/2 at 1116.4 eV from the Fermi level in gallium (as given by the X-Ray Data Booklet), with HSE06 made to match r²SCAN on GaMe3 gas instead; As 3d5/2 at 41.7 eV from the Fermi level in arsenic (as given by the X-Ray Data Booklet), with HSE06 made to match r²SCAN on AsH3 gas instead. ", "known_errors": "Our lab check was on bare and ended faces of Si, Ge, diamond and SiC, small organic molecules on Si and Ge, and bare III–V faces. r²SCAN missed 31 measured shifts between two lines of one element in one sample by 0.12 eV on average, or 25% of their mean size (HSE06 by 0.12 eV and PBEsol by 0.14 eV), and by 0.6 at most, and had the right sign in 24 of the 25 of 0.2 eV or more. It missed 6 distances between lines of unlike elements by 0.17 eV on average, or 0.06% (HSE06 by 0.16 eV and PBEsol by 0.24 eV), and by 0.3 at most. In a change of those from one species or surface to another it missed by 0.23 eV, or 25% of the changes' mean size. That met our own marks. It had no case like this one, with such a species on this sort of substrate, so these values' errors may be larger. The scale of Ga and As is set in a metallic crystal, and carries over to other materials less well. On such scales r²SCAN's binding energies of gases were off from measurements by -0.1 to +0.1 eV for Sn, -1.2 to -0.3 eV for Ti, -1.1 to -0.3 eV for Cr, +0.3 to +0.4 eV for Fe and +0.2 to +0.9 eV for Co (at most 0.3%), and no other element was tested. A distance between such a line and another element's has that error too, and shifts between like compounds should be surer. On the molecules by which we chose the PAW files, r²SCAN's shifts differed on average from those of all-electron PySCF, whose whole core relaxes, by 0.18 eV for Si (7%; 6 molecules; 0.11 eV in the final-state part alone), 0.09 eV for Cl (3%; 7 molecules; 0.03 eV in the final-state part alone), 0.04 eV for Ga (2%; 4 molecules; 0.29 eV in the final-state part alone) and 0.07 eV for As (3%; 3 molecules; 0.03 eV in the final-state part alone). In tests on a few insulators and semiconductors, a line moved by 0.03 eV on average and 0.16 at most with the holes twice as far apart, at the same coverage (21 holes, in PBEsol); by 0.03 eV on average and 0.10 at most with a thicker slab (9 holes, in PBEsol); by 0.01 eV on average and 0.08 at most with a finer k-mesh (15 holes, in PBEsol); by 0.03 eV on average and 0.13 at most with a cutoff of 600 eV and exact projectors (9 holes, in r²SCAN). Between our thin slabs of one compound, the distance of the substrate's own lines from each other varies by up to about 0.4 eV (0.7 in SrTiO₃). No shift of a surface species from a free molecule was checked against measurements, and such a one also has the error of the face's vacuum level. The lines are for this coverage, and include the field of the species in the other cells. In three PBEsol tests outside metals, a quarter of the coverage moved a line by 0.14 to 0.37 eV, or 14 to 27% of the species' change to the vacuum level. A line also depends on its structure: bonds 0.02 Å shorter moved one molecule's Hf 4f by 0.22 eV.", "substrate": {"about": "Its own lines are of a hole on one atom near the clean slab's middle, which is only 4 Å under its outermost atoms, moved by their initial-state shifts to the mean of that element's atoms there.", "binding_energy_eV": {"Ga 2p3/2": {"r²SCAN": 1121.82, "HSE06": 1121.84, "PBEsol": 1121.66}, "As 3d5/2": {"r²SCAN": 45.7, "HSE06": 45.74, "PBEsol": 45.76}}, "electronic_permittivity_in_the_slab's_middle_in_r²SCAN": 11.8, "change_of_the_vacuum_level_from_the_clean_face's_in_r²SCAN_eV": 0.19}, "lines": [{"line": "Si 2p3/2", "atom": "Si1", "which_is": "Si in Cl3Si, bonded to 3 Cl, and to As of the surface", "atoms_like_it_with_itself": 1, "bond_lengths_ang": {"Cl": [2.02, 2.06, 2.07], "surface As": [2.32]}, "height_over_the_clean_face's_outermost_heavy_atom_ang": 1.5, "binding_energy_eV": {"r²SCAN": 107.82, "HSE06": 107.9, "PBEsol": 107.57}, "shifts": [{"from": "free SiCl4's Si bonded to 4 Cl", "eV": {"r²SCAN": -2.38, "HSE06": -2.38, "PBEsol": -2.41}, "initial-state_part_in_r²SCAN_eV": -0.18, "final-state_part_in_r²SCAN_eV": -2.2}], "in_r²SCAN": {"bader_charge_without_and_with_the_hole_e": [2.38, 1.58], "species'_gain_of_bader_electrons_with_the_hole": 0.82, "correction_for_the_hole's_images_already_included_eV": 2.36}}, {"line": "Cl 2p3/2", "atom": "Cl2", "which_is": "Cl, bonded to Ga of the surface", "atoms_like_it_with_itself": 1, "bond_lengths_ang": {"surface Ga": [2.18]}, "height_over_the_clean_face's_outermost_heavy_atom_ang": 1.6, "binding_energy_eV": {"r²SCAN": 202.87, "HSE06": 202.82, "PBEsol": 202.9}, "shifts": [{"from": "free SiCl4's Cl bonded to Si", "eV": {"r²SCAN": -3.84, "HSE06": -3.9, "PBEsol": -3.8}, "initial-state_part_in_r²SCAN_eV": -1.64, "final-state_part_in_r²SCAN_eV": -2.2}], "in_r²SCAN": {"bader_charge_without_and_with_the_hole_e": [-0.61, 0.06], "species'_gain_of_bader_electrons_with_the_hole": 0.25, "correction_for_the_hole's_images_already_included_eV": 2.32}}, {"line": "Cl 2p3/2", "atom": "Cl3", "which_is": "Cl in Cl3Si, bonded to Si", "atoms_like_it_with_itself": 3, "bond_lengths_ang": {"Si": [2.06]}, "height_over_the_clean_face's_outermost_heavy_atom_ang": 1.6, "binding_energy_eV": {"r²SCAN": 205.02, "HSE06": 204.99, "PBEsol": 204.91}, "shifts": [{"from": "free SiCl4's Cl bonded to Si", "eV": {"r²SCAN": -1.7, "HSE06": -1.73, "PBEsol": -1.79}, "initial-state_part_in_r²SCAN_eV": 0.32, "final-state_part_in_r²SCAN_eV": -2.02}], "in_r²SCAN": {"bader_charge_without_and_with_the_hole_e": [-0.74, -0.03], "species'_gain_of_bader_electrons_with_the_hole": 0.38, "range_of_the_like_atoms'_initial-state_shifts_from_this_one_eV": [-0.29, 0.07], "correction_for_the_hole's_images_already_included_eV": 2.39}}, {"line": "Ga 2p3/2", "atom": "Ga4", "which_is": "surface Ga bonded to 3 As, and to Cl of the species", "atoms_like_it_with_itself": 1, "bond_lengths_ang": {"As": [2.42, 2.45, 2.57], "species Cl": [2.18]}, "height_over_the_clean_face's_outermost_heavy_atom_ang": -0.2, "binding_energy_eV": {"r²SCAN": 1122.0, "HSE06": 1122.02, "PBEsol": 1121.82}, "shifts": [{"from": "the substrate's own line", "eV": {"r²SCAN": 0.18, "HSE06": 0.19, "PBEsol": 0.17}, "initial-state_part_in_r²SCAN_eV": -0.19, "final-state_part_in_r²SCAN_eV": 0.37}], "in_r²SCAN": {"bader_charge_without_and_with_the_hole_e": [0.94, 0.94], "correction_for_the_hole's_images_already_included_eV": 2.15}}, {"line": "As 3d5/2", "atom": "As5", "which_is": "surface As bonded to 3 Ga, and to Si of the species", "atoms_like_it_with_itself": 1, "bond_lengths_ang": {"Ga": [2.46, 2.48, 2.57], "species Si": [2.32]}, "height_over_the_clean_face's_outermost_heavy_atom_ang": -0.4, "binding_energy_eV": {"r²SCAN": 46.34, "HSE06": 46.41, "PBEsol": 46.35}, "shifts": [{"from": "the substrate's own line", "eV": {"r²SCAN": 0.64, "HSE06": 0.67, "PBEsol": 0.59}, "initial-state_part_in_r²SCAN_eV": 0.4, "final-state_part_in_r²SCAN_eV": 0.24}], "in_r²SCAN": {"bader_charge_without_and_with_the_hole_e": [-0.78, -0.92], "correction_for_the_hole's_images_already_included_eV": 2.17}}], "agreement_of_the_functionals": {"shifts_whose_sign_they_agree_on": 5, "shifts_whose_sign_they_disagree_on": 0, "their_mean_span": "0.07 eV, or 4% of the shifts' mean size"}, "clean_face's_top_atoms'_binding_energies_in_r²SCAN_eV": ["As bonded to 3 Ga, 0.0 Å deep: 45.49", "Ga bonded to 3 As, 0.7 Å deep: 1122.11"], "structure": {"about": "In Å, with z along the outward normal. The atoms with lines are numbered, and the rest of the species and the slab's nearest atoms follow.", "cell_ang": [[11.98, 0.0, 0.0], [0.0, 11.295, 0.0], [0.0, 0.0, 22.0]], "atoms": ["Si1 0.00 0.00 0.00", "Cl2 -2.08 -3.90 0.04", "Cl3 -1.67 1.20 0.13", "Ga4 -2.32 -2.70 -1.76", "As5 -0.12 -1.37 -1.87", "Cl 0.10 -1.10 1.70", "Cl 1.63 1.28 0.04", "As -4.13 -1.10 -1.49", "As -2.11 -4.13 -3.73", "Ga 2.09 -2.40 -2.19", "Ga -0.11 0.16 -3.82", "Ga 1.87 3.28 -2.15", "Ga -2.09 3.30 -2.13"]}, "run_times": ["the ground state of a slab in VASP, in PBEsol and then r²SCAN, with its answer to a field (65 atoms): 633 s on 16 vCPUs (Intel Xeon).", "the ground state of a slab in VASP, in PBEsol and then r²SCAN and then HSE06 (65 atoms): 1,519 s on 16 vCPUs (AMD EPYC).", "a core hole of a slab in VASP, in PBEsol and then r²SCAN, 5 runs (65 atoms): 344 to 614 s each on 16 vCPUs (AMD EPYC, Intel Xeon).", "a core hole of a slab in VASP, in PBEsol and then r²SCAN and then HSE06, 5 runs (65 atoms): 635 to 1,316 s each on 16 vCPUs (AMD EPYC)."]}